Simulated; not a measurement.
{"formula": "YSc2As3", "space_group": "P-3m1", "property": "optical response and colour of a metal", "method": {"name": "r²SCAN", "program": "dft", "known_error": "In our tests on 21 metals, its reflectance near 633 nm missed the measured one by 4 percentage points in the median, but by 19 to 28 in copper, TiN and AuAl₂, and in an earlier test by 38 in VN."}, "notes": ["The spectrum is that of independent particles, without local fields or spin–orbit coupling. The free electrons' damping isn't calculated, but taken as 0.1 eV. The transitions between bands are smeared by 0.1 eV, and their lifetimes, which would smooth peaks and dips, are left out.", "A reflectance is a flat surface's at normal incidence, and the colour is that of its mirror reflection in daylight. They and ε are means over polarisations. The film is free-standing and has that mean ε, and the sunlight is AM1.5G. The sphere is far smaller than the wavelength, and a value for a range is a mean over photon energy.", "The lowest plasmon is taken as the first energy at which ε₁ rises through zero with an ε₂ under 2, or under 5 if that zero is sharp. The strongest peak of energy loss can lie far higher. Over 8 eV ε₁ often grazes zero, so the plasmon can be many eV wide, and another zero could have counted. Its energy hasn't been tested against measurement."], "structure": {"cell": {"a": 3.958, "c": 9.682}, "sites": [["Y", "1a", 0, 0, 0], ["Sc", "2d", "1/3", "2/3", 0.3393], ["As", "1b", 0, 0, 0.5], ["As", "2d", "1/3", "2/3", 0.82]], "relaxed_in": "r²SCAN", "starting_structure": "a calculated one from the Open Quantum Materials Database"}, "values": {"unscreened_plasma_energy_of_free_electrons_eV": 2.36, "polarisation_of_plasmon_and_onset": "none, as they are those of the mean ε", "lowest_plasmon_eV": 16.81, "interband_onset_eV": null, "reflectance_percent": {"450 nm": 39, "550 nm": 40, "633 nm": 41, "650 nm": 41}, "permittivity_at_633_nm": {"ε1": 8.6, "ε2": 13}, "interband_ε2": {"0.5 eV": 2.7, "0.75 eV": 0.41, "1 eV": 2.9, "1.25 eV": 15, "1.5 eV": 15, "2 eV": 13, "3 eV": 11, "5 eV": 8.4}, "colour_CIELAB": {"L*": 70, "a*": 0, "b*": 1, "C*": 1}, "sunlight_absorbed_by_an_opaque_piece_percent": 59, "daylight_through_a_10_nm_film_percent": 33, "width_of_hyperbolic_range_eV": 0.0, "absorption_of_a_small_sphere_in_water_um2_per_um3": {"400 to 700 nm": 12, "700 to 1350 nm": 3.7}, "mean_interband_ε2_from_800_to_2500_nm": 7.2}, "ground_state": {"method": "r²SCAN", "program": "dft", "energy_above_hull_meV_per_atom": 16, "magnetic_order": "none"}, "notes_on_the_results": {"notes": ["The mean ε₁ first rises through zero at 0.59 eV, but with an ε₂ of 4.0 that is too damped to count as a plasmon. With such a loss a zero counts only if its width is under a fifth of its energy, and this one's width is 0.12 eV, which depends on the assumed damping. The lowest zero that is sharp, or has little loss, is the plasmon at 16.81 eV.", "Up to 8 eV, the mean ε₂ of the transitions between bands has a local peak of 16 at 1.4 eV. It is already over 1 at 0.3 eV, the lowest energy that is looked at, so no onset is given. But it falls under 1 higher up. Counting only energies below 5 eV, it stays there longest from 0.64 eV, and that stretch ends at 0.93 eV. A clear window, in which it stays under 1 just above the plasmon, is looked for only where the plasmon lies under 5 eV.", "Between 0.5 and 5 eV, a small sphere of it in water absorbs with its most prominent peak at 0.56 eV, where its cross-section for each volume is 11 μm² per μm³ and ε is −1.9 + 4.6i for the polarisation that absorbs most. By 5 eV that cross-section has risen further, to 57. The sphere's plasmon needs ε₁ near −3.5 and a small ε₂.", "From 5.12 eV to 5.86 eV, ε₁ is negative for one polarisation and positive for another, and that is the widest of several such stretches. But to count as hyperbolic it has to be larger in size than ε₂ in both, and no such range is 0.05 eV wide. Within that stretch it comes nearest at 5.23 eV, where ε is −0.54 + 7.6i across c and 0.49 + 7.1i along c."]}, "run_times": {"this_property": ["r²SCAN single point with independent-particle optics (6 atoms, 605 k-points, 93 bands, k·p interpolation between the k-points): 51 s on 4 vCPUs (AMD EPYC)."]}}